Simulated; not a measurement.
{"formula": "Ba3SnO5", "space_group": "I4/mcm", "property": "quasiparticle band gap", "method": {"name": "G₀W₀ from r²SCAN, without phonons or spin–orbit coupling, but for the values that name the coupling", "program": "dft", "known_error": "In our tests on 25 oxides such as SnO₂, CaO and LaAlO₃, G₀W₀ from r²SCAN missed 12 measured band gaps by 0.4 eV on average, either way, and lay 0.3 above 13 edges of absorption."}, "notes": ["For the gap with spin–orbit coupling, each band edge is moved as the coupling moves it in r²SCAN.", "Excitons absorb light below this gap: by some tens of meV in a covalent semiconductor, by up to several tenths of an eV in an oxide, and by 1 to 4 eV where molecular ions or separate groups, such as NO₂⁻ or VO₄³⁻, hold them.", "The DFT code gives the quasiparticle levels, and our own scripts extrapolate them in plane waves and k-points and interpolate them onto a denser mesh of k-points.", "Coordinates of k are in the reciprocal axes of the conventional cell."], "caution": "Some of these results are doubtful; see the notes after them.", "structure": {"cell": {"a": 7.317, "c": 12.409}, "sites": [["Ba", "4a", 0, 0, 0.25], ["Ba", "8h", 0.1812, 0.6812, 0], ["Sn", "4b", 0, 0.5, 0.25], ["O", "4c", 0, 0, 0], ["O", "16l", 0.1474, 0.6474, 0.3481]], "relaxed_in": "r²SCAN", "starting_structure": "a calculated one from the Alexandria database"}, "values": {"band_gap_eV": 3.49, "gap_type": "direct, or nearly so", "valence_top_at": "Γ", "conduction_bottom_at": "Γ", "least_direct_gap_eV": 3.49, "numerical_error_eV": 0.07, "quasiparticle_weight_at_valence_top": 0.75, "quasiparticle_weight_at_conduction_bottom": 0.82, "gap_between_the_same_states_in_r²SCAN_eV": 1.95, "gap_between_the_same_states_with_bare_exchange_eV": 10.9, "band_gap_with_spin_orbit_eV": 3.47, "least_direct_gap_with_spin_orbit_eV": 3.47}, "ground_state": {"method": "r²SCAN", "program": "dft", "energy_above_hull_meV_per_atom": 111, "band_gap_eV": 1.95, "band_gap_with_spin_orbit_eV": 1.94, "magnetic_order": "none"}, "notes_on_the_results": {"notes": ["Other k-points, in another valley or along a flat band, lie so near an edge in energy that whether the gap is direct is too close to tell. Taken at face value, the valence band is 0.01 eV lower at the zone-boundary point k = (0, 0, 1) than at Γ.", "On 16 k-points, with the screening and the empty bands cut off at 100 eV, G₀W₀'s gap is an unconverged 3.20 eV. Extrapolating the mesh, from 8 and 16 points, changes that by 0.00 eV. Extrapolating the basis, by runs with harder PAW files and cutoffs of up to 260 eV on a coarser mesh, and by a remainder that is fitted to higher cutoffs in small cells, changes it by +0.29 eV. The numerical error is about ±0.07 eV, mostly from the basis.", "Spin–orbit coupling changes r²SCAN's gap by under 0.02 eV."]}, "run_times": {"this_property": ["G₀W₀@r²SCAN quasiparticle energies with their ground state, 5 runs (18 atoms): from 19 s (4 k-points, 828 bands, 100 eV screening cutoff) to 96 s (4 k-points, 1,681 bands, 165 eV screening cutoff) on 4 vCPUs (AMD EPYC), summing to 3.9 min.", "G₀W₀@r²SCAN quasiparticle energies with their ground state (18 atoms, 4 k-points, 3,245 bands, 260 eV screening cutoff): 66 s on 16 vCPUs (AMD EPYC).", "r²SCAN single point with band energies (18 atoms, 32 k-points, bands at 2 k-points): 9 s on 4 vCPUs (AMD EPYC).", "r²SCAN+SOC single point with band energies (18 atoms, 32 k-points, with a search for the band edges over many further k-points): 17 s on 16 vCPUs (AMD EPYC).", "Together these used 38 vCPU-minutes."]}}